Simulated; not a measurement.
{"formula": "Cs2Cu3TiF12", "space_group": "P2_1/c", "property": "effective masses", "method": {"name": "r²SCAN without spin–orbit coupling or phonons, as the bare bands' conductivity masses, averaged over each edge's carriers at 300 K", "program": "The DFT code and BoltzTraP2 26.3.1"}, "notes": ["A carrier's mass is the harmonic mean over directions.", "The distance to the next band is the least at one k-point, among the states within 0.1 eV of the edge.", "The moments are held in their order, which a real crystal may have lost at 300 K. Another order, even of nearly the same energy, can halve or double a heavy mass.", "Values are capped at 50 mₑ. A heavier mass is only rough, and the interpolation's noise can make it far too light.", "Coordinates of k are in the reciprocal axes of the conventional cell.", "The remaining notes are on the crystal's structure and ground state.", "r²SCAN can choose the wrong magnetic order, or give one to a crystal that really has none."], "caution": "Some of these results are doubtful; see the notes after them.", "values": {"electron_mass_mₑ": 12, "electron_masses_by_direction_mₑ": {"along b": 6.9, "along c": 10, "normal to the bc plane": "over 50"}, "electron_density_of_states_mass_mₑ": 9.4, "effective_density_of_conduction_states_at_300_K_per_cm3": 7.3e+20, "conduction_bottom_at": "zone-boundary point k = (0.5, 0, −0.5)", "distance_to_the_next_conduction_band_of_its_spin_eV": 0.16, "hole_mass_mₑ": 11, "hole_masses_by_direction_mₑ": {"along a": 3.8, "normal to the ab plane": "over 50", "along b": "over 50"}, "hole_density_of_states_mass_mₑ": 12, "effective_density_of_valence_states_at_300_K_per_cm3": 1.1e+21, "valence_top_at": "zone-boundary point k = (0.5, 0, 0)", "distance_to_the_next_valence_band_of_its_spin_eV": 0.0}, "structure": {"cell": {"a": 7.812, "b": 7.022, "c": 12.178, "beta": 121.83}, "sites": [["Cs", "4e", 0.3418, 0.0033, 0.6154], ["Cu", "2a", 0, 0, 0], ["Cu", "4e", 0.0116, 0.2257, 0.2576], ["Ti", "2b", 0.5, 0, 0], ["F", "4e", 0.0316, 0.7133, 0.6062], ["F", "4e", 0.0615, 0.529, 0.8186], ["F", "4e", 0.0974, 0.1718, 0.141], ["F", "4e", 0.3346, 0.5452, 0.5661], ["F", "4e", 0.3341, 0.6523, 0.3558], ["F", "4e", 0.3525, 0.218, 0.9122]], "relaxed_in": "r²SCAN", "starting_structure": "a calculated one from the Materials Project"}, "ground_state": {"method": "r²SCAN", "program": "dft", "energy_above_hull_meV_per_atom": 0, "magnetic_order": "antiferromagnetic"}, "notes_on_the_results": {"notes": ["Electrons, whose edge lies at the zone-boundary point k = (0.5, 0, −0.5): 6.94 mₑ along b, 10.4 along c and 2700 normal to the bc plane, with a harmonic mean of 12.5. Their density-of-states mass, with all bands and valleys, is 9.43 mₑ. At the edge's own wavevector, the next band of its spin lies 0.37 eV higher. Among the states within 0.1 eV of the edge, that vertical distance falls to about 0.16 eV.", "The valence band comes within 0.02 eV of its top at the zone-boundary point k = (0.5, 0, −0.5) too.", "Holes, whose edge lies at the zone-boundary point k = (0.5, 0, 0): 3.84 mₑ along a, 150 normal to the ab plane and 240 along b, with a harmonic mean of 11.0. Their band comes within 0.02 eV of that edge at the zone-boundary point k = (0.5, 0, −0.5), where the gap counts as direct. Their density-of-states mass, with all bands and valleys, is 12.3 mₑ. At the edge's own wavevector, the next band of its spin lies 0.09 eV lower. Among the states within 0.1 eV of the edge, that vertical distance falls to zero.", "HSE06 puts the valence top at zone-boundary point k = (0.5, 0.5, −0.5), so the holes' masses may differ from these.", "The gap of these bands, 1.47 eV, is well under HSE06's, 4.92, but HSE06 can overstate the gaps of such compounds, so either may be the nearer.", "The remaining notes are on the crystal's structure and ground state.", "Without a U, the gap in r²SCAN of a compound with moments on an open d shell can be several times too narrow."], "on_the_method": {"known_error": "We have no test on magnets or on bands as narrow as its electrons' and holes', whose masses depend strongly on the functional, and whose real carriers often hop as small polarons."}}, "run_times": {"this_property": ["r²SCAN single point with band energies, 6 runs (36 atoms, 72 k-points, spin-polarised): from 75 s (bands at 50 k-points) to 2.6 min (bands at 160 k-points) on 16 vCPUs (AMD EPYC), summing to 13 min.", "BoltzTraP2, band interpolation and Boltzmann transport (36 atoms, 12 bands, 307 irreducible k-points): 5 s on 4 vCPUs (AMD EPYC).", "Together these used 3.4 vCPU-hours."]}}